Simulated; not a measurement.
{"formula": "Ca2TaPt4Ga3", "space_group": "P-4m2", "property": "Bader charges", "method": {"name": "r²SCAN, with Bader's analysis of the density", "program": "our DFT code", "known_error": "In our tests on over 100 crystals, our DFT code's and VASP's mean charges of an element differed by 0.01 e in the median, and by about 0.3 e at most, in perchlorates, where our DFT code's match a calculation with all the electrons."}, "notes": ["Sites are numbered by element in the order of the structure's list, and are given only where an element's atoms differ by 0.05 e or more.", "A Bader charge is not an oxidation state: in a salt it's usually smaller, and in an alloy it also counts how the atoms share the space.", "Our own script averages the atoms' charges, and gives any maximum of the density on a bond between two like atoms of a non-metal or metalloid to those atoms.", "Electrons between the atoms, as in an electride, count as an atom's unless the density has a maximum there.", "The values leave out spin–orbit coupling."], "values": {"mean_charges_e": {"Ca": 1.44, "Ta": 1.34, "Pt": -1.33, "Ga": 0.37}, "charges_of_unlike_sites_e": {"Pt1": -0.89, "Pt2": -0.91, "Pt3": -1.76, "Ga1": 0.28, "Ga2": 0.41}, "mean_basin_volumes_Å3": {"Ca": 13.4, "Ta": 16.1, "Pt": 25.3, "Ga": 14.9}}, "structure": {"cell": {"a": 4.13, "c": 11.071}, "sites": [["Ca", "2g", 0, 0.5, 0.2586], ["Ta", "1a", 0, 0, 0], ["Pt", "1c", 0.5, 0.5, 0.5], ["Pt", "1d", 0, 0, 0.5], ["Pt", "2g", 0, 0.5, 0.8572], ["Ga", "1b", 0.5, 0.5, 0], ["Ga", "2g", 0, 0.5, 0.6321]], "relaxed_in": "r²SCAN", "starting_structure": "a calculated one from the Alexandria database"}, "ground_state": {"method": "r²SCAN", "program": "our DFT code", "energy_above_hull_meV_per_atom": 57, "magnetic_order": "none"}, "run_times": {"this_property": ["Our DFT code, r²SCAN single point with Bader charges (10 atoms, 432 k-points): 57 s on 4 vCPUs (Intel Xeon)."]}}